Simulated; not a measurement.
{"material": "amorphous Ta₀.₉Sn₀.₁O₂.₄₅ on GaN", "family": "amorphous insulators on GaN and silicon carbide", "design": {"channel": "GaN", "host": "Ta", "guest": "Sn", "share": 0.1, "nitrogen": 0}, "what": "one periodic stack of amorphous Ta₀.₉Sn₀.₁O₂.₄₅ and GaN(0001), with two interfaces", "formula": "Ga120Sn3Ta28H18N120O85", "method": "Quenched from the melt with the learned potential PET-MAD, and partly relaxed in r²SCAN with the channel's inner planes held. The barriers use this stack's line-up, HSE06 edges for the channel, and dielectric-dependent PBE0 edges for the vibrating glass. The channel is two mirrored halves, whose backs are capped with hydrogen and face each other across a gap.", "check_against_measurements": {"summary": "Barriers for holes were compared with 18 photoemission values from three groups, mostly of simple oxides on GaN. A change of insulator within one group's values was 0.63 eV off, against 1.03 eV for predicting no change, but among the metal oxides alone it was hardly better than predicting no change. Barriers for electrons failed the same check (1.6 eV off, no better than no change), and oxynitrides, the interface's own dipole and the other properties are unchecked.", "properties": {"barrier for holes": {"bar": "missed, with an error in a change of 0.63 eV, where 0.5 was allowed and predicting no change gives 1.03", "least_change_taken_as_resolved": "0.65 eV"}}, "failed": {"barrier for electrons": "an error in a change of 1.63 eV, against a bar of 0.50 and 1.60 for predicting no change"}}, "known_limit": "Against 12 measured cases on GaN and SiC, ten of this method's conduction edges were within about 0.8 eV, as often high as low. MgO's was about 3 eV too low, and that of an oxide of Al and Ti 1.5 eV too high. So a change in the barrier for electrons between insulators was no better than predicting none.", "caveats": ["By our own rule, a cell is partly crystallised if its cations' strongest Bragg peak is over half a perfect crystal's. Glassy ones have 0.15 to 0.4 of it, and some lie between.", "The hybrid's gaps of these glasses can miss those of real films by about 2 eV either way. Silica's is 9.9 eV against a measured 8.9 (Afanas'ev and Stesmans, 2000), and MgO's barriers on GaN are 2.3 eV for holes and 0.1 for electrons, against a measured 1.2 and 2.8 (Supardan and colleagues, 2019)."], "against_photoemission": "This very pair wasn't compared. In the check's Ta₂O₅ on GaN, the insulator's conduction edge over the channel's valence edge is 0.78 eV above one group's measured value, and the barrier for holes is 0.44 eV above one group's measured value. This design may miss by another amount.", "quench_ps": 13.8, "partly_crystallised": false, "strongest_bragg_peak_of_the_cations": 0.294, "barriers_ev": {"electrons": 1.127, "holes": 1.376}, "r2scan_gap_at_one_k_point_ev": 1.884, "largest_force_left_ev_angstrom": 0.139, "structure_from_learned_potential": {"lattice_angstrom": [[9.567, 5.524, 0.0], [-9.567, 5.524, 0.0], [0.0, 0.0, 47.302]], "sites_fractional": [["Ga", 0.0013, 0.5026, 0.5932], ["Ga", 0.1734, 0.8389, 0.5909], ["Ga", 0.0039, 0.0073, 0.5903], ["Ga", 0.168, 0.3363, 0.592], ["Ga", 0.336, 0.672, 0.5923], ["Ga", 0.339, 0.1751, 0.5935], ["Ga", 0.5005, 0.5049, 0.5933], ["Ga", 0.6666, 0.8365, 0.5931], ["Ga", 0.5095, 0.0069, 0.5921], ["Ga", 0.6756, 0.3411, 0.5941], ["Ga", 0.8386, 0.6726, 0.5941], ["Ga", 0.8375, 0.1721, 0.5912], ["N", 0.1682, 0.6696, 0.5796], ["N", 0.3414, 0.0086, 0.5802], ["N", 0.1718, 0.1712, 0.5786], ["N", 0.3339, 0.5033, 0.5791], ["N", 0.5027, 0.8376, 0.5784], ["N", 0.5074, 0.3407, 0.5804], ["N", 0.67, 0.6701, 0.5808], ["N", 0.8338, 0.001, 0.5791], ["N", 0.6734, 0.1757, 0.5786], ["N", 0.8382, 0.5088, 0.5795], ["N", 0.0039, 0.8387, 0.5791], ["N", 0.0037, 0.3377, 0.5787], ["Ga", 0.1666, 0.6663, 0.5382], ["Ga", 0.3351, 0.0019, 0.5384], ["Ga", 0.1679, 0.1675, 0.5377], ["Ga", 0.3334, 0.5004, 0.5381], ["Ga", 0.5004, 0.8339, 0.5379], ["Ga", 0.5017, 0.3346, 0.5388], ["Ga", 0.6673, 0.667, 0.5388], ["Ga", 0.8327, 0.9996, 0.5379], ["Ga", 0.6676, 0.1684, 0.5379], ["Ga", 0.8338, 0.5011, 0.5385], ["Ga", 0.9997, 0.8332, 0.538], ["Ga", 0.0006, 0.3341, 0.5379], ["N", 0.0, 0.5, 0.5247], ["N", 0.1667, 0.8333, 0.5247], ["N", 0.0, 0.0, 0.5247], ["N", 0.1667, 0.3333, 0.5247], ["N", 0.3333, 0.6667, 0.5247], ["N", 0.3333, 0.1667, 0.5247], ["N", 0.5, 0.5, 0.5247], ["N", 0.6667, 0.8333, 0.5247], ["N", 0.5, 0.0, 0.5247], ["N", 0.6667, 0.3333, 0.5247], ["N", 0.8333, 0.6667, 0.5247], ["N", 0.8333, 0.1667, 0.5247], ["Ga", 0.0, 0.5, 0.4833], ["Ga", 0.1667, 0.8333, 0.4833], ["Ga", 0.0, 0.0, 0.4833], ["Ga", 0.1667, 0.3333, 0.4833], ["Ga", 0.3333, 0.6667, 0.4833], ["Ga", 0.3333, 0.1667, 0.4833], ["Ga", 0.5, 0.5, 0.4833], ["Ga", 0.6667, 0.8333, 0.4833], ["Ga", 0.5, 0.0, 0.4833], ["Ga", 0.6667, 0.3333, 0.4833], ["Ga", 0.8333, 0.6667, 0.4833], ["Ga", 0.8333, 0.1667, 0.4833], ["N", 0.1667, 0.6667, 0.4698], ["N", 0.3333, 1.0, 0.4698], ["N", 0.1667, 0.1667, 0.4698], ["N", 0.3333, 0.5, 0.4698], ["N", 0.5, 0.8333, 0.4698], ["N", 0.5, 0.3333, 0.4698], ["N", 0.6667, 0.6667, 0.4698], ["N", 0.8333, 1.0, 0.4698], ["N", 0.6667, 0.1667, 0.4698], ["N", 0.8333, 0.5, 0.4698], ["N", 0.0, 0.8333, 0.4698], ["N", 1.0, 0.3333, 0.4698], ["Ga", 0.1667, 0.6667, 0.4284], ["Ga", 0.3333, 1.0, 0.4284], ["Ga", 0.1667, 0.1667, 0.4284], ["Ga", 0.3333, 0.5, 0.4284], ["Ga", 0.5, 0.8333, 0.4284], ["Ga", 0.5, 0.3333, 0.4284], ["Ga", 0.6667, 0.6667, 0.4284], ["Ga", 0.8333, 1.0, 0.4284], ["Ga", 0.6667, 0.1667, 0.4284], ["Ga", 0.8333, 0.5, 0.4284], ["Ga", 0.0, 0.8333, 0.4284], ["Ga", 1.0, 0.3333, 0.4284], ["N", 0.0, 0.5, 0.4149], ["N", 0.1667, 0.8333, 0.4149], ["N", 0.0, 0.0, 0.4149], ["N", 0.1667, 0.3333, 0.4149], ["N", 0.3333, 0.6667, 0.4149], ["N", 0.3333, 0.1667, 0.4149], ["N", 0.5, 0.5, 0.4149], ["N", 0.6667, 0.8333, 0.4149], ["N", 0.5, 0.0, 0.4149], ["N", 0.6667, 0.3333, 0.4149], ["N", 0.8333, 0.6667, 0.4149], ["N", 0.8333, 0.1667, 0.4149], ["Ga", 0.0, 0.5, 0.3735], ["Ga", 0.1667, 0.8333, 0.3735], ["Ga", 0.0, 0.0, 0.3735], ["Ga", 0.1667, 0.3333, 0.3735], ["Ga", 0.3333, 0.6667, 0.3735], ["Ga", 0.3333, 0.1667, 0.3735], ["Ga", 0.5, 0.5, 0.3735], ["Ga", 0.6667, 0.8333, 0.3735], ["Ga", 0.5, 0.0, 0.3735], ["Ga", 0.6667, 0.3333, 0.3735], ["Ga", 0.8333, 0.6667, 0.3735], ["Ga", 0.8333, 0.1667, 0.3735], ["N", 0.1667, 0.6667, 0.36], ["N", 0.3333, 1.0, 0.36], ["N", 0.1667, 0.1667, 0.36], ["N", 0.3333, 0.5, 0.36], ["N", 0.5, 0.8333, 0.36], ["N", 0.5, 0.3333, 0.36], ["N", 0.6667, 0.6667, 0.36], ["N", 0.8333, 1.0, 0.36], ["N", 0.6667, 0.1667, 0.36], ["N", 0.8333, 0.5, 0.36], ["N", 0.0, 0.8333, 0.36], ["N", 1.0, 0.3333, 0.36], ["H", 0.3333, 1.0, 0.3384], ["H", 0.1667, 0.1667, 0.3384], ["H", 0.3333, 0.5, 0.3384], ["H", 0.5, 0.8333, 0.3384], ["H", 0.6667, 0.6667, 0.3384], ["H", 0.6667, 0.1667, 0.3384], ["H", 0.8333, 0.5, 0.3384], ["H", 0.0, 0.8333, 0.3384], ["H", 1.0, 0.3333, 0.3384], ["Ga", 0.9902, 0.4945, 0.9998], ["Ga", 0.1595, 0.8316, 0.0019], ["Ga", 0.9952, 0.9995, 0.0011], ["Ga", 0.1577, 0.3292, 0.0001], ["Ga", 0.3239, 0.6609, 0.0024], ["Ga", 0.3274, 0.1642, 0.9989], ["Ga", 0.4891, 0.4975, 0.9995], ["Ga", 0.6624, 0.8309, 0.9994], ["Ga", 0.4876, 0.9913, 0.9985], ["Ga", 0.6601, 0.3335, 0.9947], ["Ga", 0.831, 0.6651, 0.9994], ["Ga", 0.8261, 0.1601, 0.0001], ["N", 0.1562, 0.6612, 0.0144], ["N", 0.3272, 0.9984, 0.014], ["N", 0.162, 0.1661, 0.0136], ["N", 0.3241, 0.4948, 0.0145], ["N", 0.4949, 0.8282, 0.0135], ["N", 0.4965, 0.3331, 0.0123], ["N", 0.6611, 0.6625, 0.0122], ["N", 0.8267, 0.9964, 0.0145], ["N", 0.6574, 0.1633, 0.0105], ["N", 0.8246, 0.495, 0.0126], ["N", 0.9939, 0.8326, 0.0144], ["N", 0.9917, 0.3289, 0.0139], ["Ga", 0.1647, 0.6655, 0.0552], ["Ga", 0.3331, 0.0004, 0.0547], ["Ga", 0.1667, 0.1669, 0.0546], ["Ga", 0.3325, 0.4989, 0.0552], ["Ga", 0.5002, 0.8334, 0.0546], ["Ga", 0.5005, 0.3333, 0.0536], ["Ga", 0.6661, 0.6661, 0.054], ["Ga", 0.8326, 0.9997, 0.0551], ["Ga", 0.6651, 0.167, 0.0532], ["Ga", 0.8314, 0.4986, 0.054], ["Ga", 0.9991, 0.8332, 0.0551], ["Ga", 0.9992, 0.3329, 0.0548], ["N", 0.0, 0.5, 0.0684], ["N", 0.1667, 0.8333, 0.0684], ["N", 0.0, 0.0, 0.0684], ["N", 0.1667, 0.3333, 0.0684], ["N", 0.3333, 0.6667, 0.0684], ["N", 0.3333, 0.1667, 0.0684], ["N", 0.5, 0.5, 0.0684], ["N", 0.6667, 0.8333, 0.0684], ["N", 0.5, 0.0, 0.0684], ["N", 0.6667, 0.3333, 0.0684], ["N", 0.8333, 0.6667, 0.0684], ["N", 0.8333, 0.1667, 0.0684], ["Ga", 0.0, 0.5, 0.1098], ["Ga", 0.1667, 0.8333, 0.1098], ["Ga", 0.0, 0.0, 0.1098], ["Ga", 0.1667, 0.3333, 0.1098], ["Ga", 0.3333, 0.6667, 0.1098], ["Ga", 0.3333, 0.1667, 0.1098], ["Ga", 0.5, 0.5, 0.1098], ["Ga", 0.6667, 0.8333, 0.1098], ["Ga", 0.5, 0.0, 0.1098], ["Ga", 0.6667, 0.3333, 0.1098], ["Ga", 0.8333, 0.6667, 0.1098], ["Ga", 0.8333, 0.1667, 0.1098], ["N", 0.1667, 0.6667, 0.1233], ["N", 0.3333, 1.0, 0.1233], ["N", 0.1667, 0.1667, 0.1233], ["N", 0.3333, 0.5, 0.1233], ["N", 0.5, 0.8333, 0.1233], ["N", 0.5, 0.3333, 0.1233], ["N", 0.6667, 0.6667, 0.1233], ["N", 0.8333, 1.0, 0.1233], ["N", 0.6667, 0.1667, 0.1233], ["N", 0.8333, 0.5, 0.1233], ["N", 0.0, 0.8333, 0.1233], ["N", 1.0, 0.3333, 0.1233], ["Ga", 0.1667, 0.6667, 0.1647], ["Ga", 0.3333, 1.0, 0.1647], ["Ga", 0.1667, 0.1667, 0.1647], ["Ga", 0.3333, 0.5, 0.1647], ["Ga", 0.5, 0.8333, 0.1647], ["Ga", 0.5, 0.3333, 0.1647], ["Ga", 0.6667, 0.6667, 0.1647], ["Ga", 0.8333, 1.0, 0.1647], ["Ga", 0.6667, 0.1667, 0.1647], ["Ga", 0.8333, 0.5, 0.1647], ["Ga", 0.0, 0.8333, 0.1647], ["Ga", 1.0, 0.3333, 0.1647], ["N", 0.0, 0.5, 0.1783], ["N", 0.1667, 0.8333, 0.1783], ["N", 0.0, 0.0, 0.1783], ["N", 0.1667, 0.3333, 0.1783], ["N", 0.3333, 0.6667, 0.1783], ["N", 0.3333, 0.1667, 0.1783], ["N", 0.5, 0.5, 0.1783], ["N", 0.6667, 0.8333, 0.1783], ["N", 0.5, 0.0, 0.1783], ["N", 0.6667, 0.3333, 0.1783], ["N", 0.8333, 0.6667, 0.1783], ["N", 0.8333, 0.1667, 0.1783], ["Ga", 0.0, 0.5, 0.2196], ["Ga", 0.1667, 0.8333, 0.2196], ["Ga", 0.0, 0.0, 0.2196], ["Ga", 0.1667, 0.3333, 0.2196], ["Ga", 0.3333, 0.6667, 0.2196], ["Ga", 0.3333, 0.1667, 0.2196], ["Ga", 0.5, 0.5, 0.2196], ["Ga", 0.6667, 0.8333, 0.2196], ["Ga", 0.5, 0.0, 0.2196], ["Ga", 0.6667, 0.3333, 0.2196], ["Ga", 0.8333, 0.6667, 0.2196], ["Ga", 0.8333, 0.1667, 0.2196], ["N", 0.1667, 0.6667, 0.2332], ["N", 0.3333, 1.0, 0.2332], ["N", 0.1667, 0.1667, 0.2332], ["N", 0.3333, 0.5, 0.2332], ["N", 0.5, 0.8333, 0.2332], ["N", 0.5, 0.3333, 0.2332], ["N", 0.6667, 0.6667, 0.2332], ["N", 0.8333, 1.0, 0.2332], ["N", 0.6667, 0.1667, 0.2332], ["N", 0.8333, 0.5, 0.2332], ["N", 0.0, 0.8333, 0.2332], ["N", 1.0, 0.3333, 0.2332], ["H", 0.3333, 1.0, 0.2547], ["H", 0.1667, 0.1667, 0.2547], ["H", 0.3333, 0.5, 0.2547], ["H", 0.5, 0.8333, 0.2547], ["H", 0.6667, 0.6667, 0.2547], ["H", 0.6667, 0.1667, 0.2547], ["H", 0.8333, 0.5, 0.2547], ["H", 0.0, 0.8333, 0.2547], ["H", 1.0, 0.3333, 0.2547], ["Ta", 0.4105, 0.3769, 0.7595], ["O", 0.1498, 0.9377, 0.9197], ["O", 0.8988, 0.735, 0.7768], ["O", 0.6253, 0.0344, 0.8119], ["Ta", 0.3215, 0.6473, 0.7487], ["Ta", 0.902, 0.8366, 0.7461], ["O", 0.3076, 0.9785, 0.8582], ["O", 0.951, 0.4431, 0.9613], ["O", 0.5757, 0.4488, 0.7342], ["O", 0.8585, 0.1564, 0.6297], ["O", 0.8063, 0.2843, 0.9075], ["O", 0.306, 0.2154, 0.7354], ["O", 0.1588, 0.3097, 0.631], ["O", 0.0077, 0.3336, 0.6764], ["Sn", 0.9244, 0.7643, 0.819], ["O", 0.3725, 0.9018, 0.9064], ["O", 0.4247, 0.5566, 0.7484], ["O", 0.6482, 0.8302, 0.6323], ["O", 0.173, 0.8608, 0.63], ["Ta", 0.9923, 0.755, 0.9315], ["O", 0.1164, 0.4295, 0.9139], ["O", 0.2475, 0.3423, 0.7798], ["O", 0.5375, 0.8709, 0.6767], ["O", 0.172, 0.2031, 0.6798], ["O", 0.7218, 0.6078, 0.8232], ["O", 0.9991, 0.3229, 0.7984], ["O", 0.5664, 0.0312, 0.6289], ["Ta", 0.6491, 0.9204, 0.7799], ["O", 0.6397, 0.7951, 0.8083], ["Ta", 0.1461, 0.0683, 0.7165], ["Ta", 0.1789, 0.3821, 0.814], ["O", 0.8505, 0.0278, 0.6733], ["O", 0.1069, 0.9141, 0.7389], ["O", 0.6003, 0.4717, 0.9116], ["O", 0.3736, 0.7861, 0.8492], ["O", 0.2169, 0.6271, 0.7816], ["Ta", 0.6826, 0.032, 0.6573], ["O", 0.6852, 0.8464, 0.9608], ["O", 0.9803, 0.0428, 0.728], ["O", 0.505, 0.1869, 0.8287], ["O", 0.7175, 0.3598, 0.6317], ["O", 0.4396, 0.4818, 0.9612], ["O", 0.0231, 0.5632, 0.6834], ["Ta", 0.6527, 0.5385, 0.7005], ["Sn", 0.4613, 0.3263, 0.9394], ["O", 0.8782, 0.8403, 0.9174], ["O", 0.7543, 0.8687, 0.7564], ["Sn", 0.4888, 0.8227, 0.8879], ["O", 0.7815, 0.1132, 0.7734], ["O", 0.6793, 0.9484, 0.9069], ["O", 0.4811, 0.8298, 0.7588], ["O", 0.3101, 0.5176, 0.6732], ["O", 0.3269, 0.3661, 0.9146], ["O", 0.9591, 0.8382, 0.8585], ["Ta", 0.2882, 0.7809, 0.9409], ["O", 0.0918, 0.933, 0.6843], ["Ta", 0.3449, 0.352, 0.6555], ["Ta", 0.7845, 0.1186, 0.8831], ["Ta", 0.6121, 0.3824, 0.8276], ["O", 0.562, 0.7124, 0.8667], ["O", 0.1535, 0.4672, 0.7317], ["O", 0.3791, 0.5609, 0.8145], ["O", 0.1523, 0.5139, 0.8365], ["O", 0.9825, 0.9987, 0.9626], ["O", 0.8445, 0.1485, 0.961], ["O", 0.0641, 0.702, 0.8222], ["O", 0.988, 0.4795, 0.6311], ["O", 0.1183, 0.6875, 0.9195], ["O", 0.4298, 0.9271, 0.9625], ["Ta", 0.962, 0.315, 0.9381], ["Ta", 0.4545, 0.9953, 0.8349], ["O", 0.8695, 0.6751, 0.9616], ["O", 0.3508, 0.2224, 0.6315], ["Ta", 0.0331, 0.0321, 0.852], ["Ta", 0.5514, 0.6297, 0.833], ["O", 0.1844, 0.1031, 0.8772], ["O", 0.6442, 0.3478, 0.9554], ["Ta", 0.729, 0.4232, 0.9028], ["O", 0.8794, 0.596, 0.905], ["O", 0.6012, 0.6549, 0.6814], ["Ta", 0.8072, 0.2286, 0.8077], ["O", 0.3769, 0.6732, 0.9163], ["O", 0.4607, 0.1966, 0.9063], ["O", 0.8699, 0.0364, 0.861], ["O", 0.0207, 0.0151, 0.6309], ["O", 0.3447, 0.8876, 0.8046], ["O", 0.7638, 0.4838, 0.6815], ["O", 0.1374, 0.2329, 0.8357], ["Ta", 0.1613, 0.5269, 0.695], ["O", 0.4889, 0.4361, 0.8431], ["O", 0.7531, 0.3603, 0.8029], ["Ta", 0.0305, 0.8658, 0.6481], ["Ta", 0.2979, 0.0368, 0.8955], ["O", 0.9254, 0.1399, 0.9121], ["Ta", 0.0085, 0.1833, 0.6582], ["Ta", 0.491, 0.7046, 0.6565], ["O", 0.8712, 0.7099, 0.6335], ["Ta", 0.8525, 0.4008, 0.6602], ["O", 0.732, 0.2045, 0.6737], ["O", 0.5879, 0.0191, 0.8669], ["O", 0.0156, 0.9741, 0.8128], ["O", 0.8159, 0.7073, 0.7176], ["O", 0.4686, 0.5153, 0.6321], ["O", 0.1356, 0.3405, 0.9606], ["Ta", 0.2238, 0.6933, 0.8204], ["O", 0.359, 0.6953, 0.6303], ["O", 0.4784, 0.3806, 0.6818], ["O", 0.7065, 0.402, 0.8632], ["O", 0.8229, 0.2291, 0.8476], ["Ta", 0.8372, 0.9598, 0.9377], ["O", 0.298, 0.7055, 0.7117], ["O", 0.323, 0.1654, 0.9608], ["Ta", 0.2868, 0.4823, 0.9342], ["O", 0.284, 0.6303, 0.9638], ["O", 0.1476, 0.8036, 0.9635], ["O", 0.5139, 0.3733, 0.7892]]}, "structure_after_r2scan": {"lattice_angstrom": [[9.567, 5.524, 0.0], [-9.567, 5.524, 0.0], [0.0, 0.0, 47.302]], "sites_fractional": [["Ga", 0.003, 0.5011, 0.594], ["Ga", 0.1755, 0.8377, 0.5911], ["Ga", 0.0058, 0.006, 0.5905], ["Ga", 0.1698, 0.3352, 0.5924], ["Ga", 0.3375, 0.6708, 0.5931], ["Ga", 0.3407, 0.1737, 0.5936], ["Ga", 0.5024, 0.5036, 0.5934], ["Ga", 0.668, 0.8349, 0.5932], ["Ga", 0.5111, 0.0057, 0.5928], ["Ga", 0.6776, 0.3389, 0.5946], ["Ga", 0.8395, 0.6707, 0.5943], ["Ga", 0.8389, 0.1703, 0.5918], ["N", 0.1699, 0.6682, 0.5799], ["N", 0.3432, 0.0075, 0.5803], ["N", 0.1735, 0.1703, 0.5788], ["N", 0.3357, 0.5025, 0.5795], ["N", 0.5041, 0.8364, 0.5789], ["N", 0.5095, 0.3397, 0.5806], ["N", 0.6715, 0.669, 0.5808], ["N", 0.8355, 0.0, 0.5794], ["N", 0.6748, 0.1737, 0.5789], ["N", 0.84, 0.5071, 0.5799], ["N", 0.0055, 0.8375, 0.5793], ["N", 0.005, 0.3363, 0.5791], ["Ga", 0.1668, 0.666, 0.5384], ["Ga", 0.3354, 0.0018, 0.5385], ["Ga", 0.1681, 0.1676, 0.5378], ["Ga", 0.3336, 0.5004, 0.5383], ["Ga", 0.5004, 0.8338, 0.5381], ["Ga", 0.5021, 0.3346, 0.5389], ["Ga", 0.6675, 0.6669, 0.5388], ["Ga", 0.8329, 0.9997, 0.538], ["Ga", 0.6677, 0.1681, 0.5381], ["Ga", 0.834, 0.5008, 0.5387], ["Ga", 0.9999, 0.8331, 0.538], ["Ga", 0.0007, 0.334, 0.5381], ["N", 0.0, 0.5, 0.5247], ["N", 0.1667, 0.8333, 0.5247], ["N", 0.0, 0.0, 0.5247], ["N", 0.1667, 0.3333, 0.5247], ["N", 0.3333, 0.6667, 0.5247], ["N", 0.3333, 0.1667, 0.5247], ["N", 0.5, 0.5, 0.5247], ["N", 0.6667, 0.8333, 0.5247], ["N", 0.5, 0.0, 0.5247], ["N", 0.6667, 0.3333, 0.5247], ["N", 0.8333, 0.6667, 0.5247], ["N", 0.8333, 0.1667, 0.5247], ["Ga", 0.0, 0.5, 0.4833], ["Ga", 0.1667, 0.8333, 0.4833], ["Ga", 0.0, 0.0, 0.4833], ["Ga", 0.1667, 0.3333, 0.4833], ["Ga", 0.3333, 0.6667, 0.4833], ["Ga", 0.3333, 0.1667, 0.4833], ["Ga", 0.5, 0.5, 0.4833], ["Ga", 0.6667, 0.8333, 0.4833], ["Ga", 0.5, 0.0, 0.4833], ["Ga", 0.6667, 0.3333, 0.4833], ["Ga", 0.8333, 0.6667, 0.4833], ["Ga", 0.8333, 0.1667, 0.4833], ["N", 0.1667, 0.6667, 0.4698], ["N", 0.3333, 1.0, 0.4698], ["N", 0.1667, 0.1667, 0.4698], ["N", 0.3333, 0.5, 0.4698], ["N", 0.5, 0.8333, 0.4698], ["N", 0.5, 0.3333, 0.4698], ["N", 0.6667, 0.6667, 0.4698], ["N", 0.8333, 1.0, 0.4698], ["N", 0.6667, 0.1667, 0.4698], ["N", 0.8333, 0.5, 0.4698], ["N", 0.0, 0.8333, 0.4698], ["N", 1.0, 0.3333, 0.4698], ["Ga", 0.1667, 0.6667, 0.4284], ["Ga", 0.3333, 1.0, 0.4284], ["Ga", 0.1667, 0.1667, 0.4284], ["Ga", 0.3333, 0.5, 0.4284], ["Ga", 0.5, 0.8333, 0.4284], ["Ga", 0.5, 0.3333, 0.4284], ["Ga", 0.6667, 0.6667, 0.4284], ["Ga", 0.8333, 1.0, 0.4284], ["Ga", 0.6667, 0.1667, 0.4284], ["Ga", 0.8333, 0.5, 0.4284], ["Ga", 0.0, 0.8333, 0.4284], ["Ga", 1.0, 0.3333, 0.4284], ["N", 0.0, 0.5, 0.4149], ["N", 0.1667, 0.8333, 0.4149], ["N", 0.0, 0.0, 0.4149], ["N", 0.1667, 0.3333, 0.4149], ["N", 0.3333, 0.6667, 0.4149], ["N", 0.3333, 0.1667, 0.4149], ["N", 0.5, 0.5, 0.4149], ["N", 0.6667, 0.8333, 0.4149], ["N", 0.5, 0.0, 0.4149], ["N", 0.6667, 0.3333, 0.4149], ["N", 0.8333, 0.6667, 0.4149], ["N", 0.8333, 0.1667, 0.4149], ["Ga", 0.0, 0.5, 0.3735], ["Ga", 0.1667, 0.8333, 0.3735], ["Ga", 0.0, 0.0, 0.3735], ["Ga", 0.1667, 0.3333, 0.3735], ["Ga", 0.3333, 0.6667, 0.3735], ["Ga", 0.3333, 0.1667, 0.3735], ["Ga", 0.5, 0.5, 0.3735], ["Ga", 0.6667, 0.8333, 0.3735], ["Ga", 0.5, 0.0, 0.3735], ["Ga", 0.6667, 0.3333, 0.3735], ["Ga", 0.8333, 0.6667, 0.3735], ["Ga", 0.8333, 0.1667, 0.3735], ["N", 0.1667, 0.6667, 0.36], ["N", 0.3333, 1.0, 0.36], ["N", 0.1667, 0.1667, 0.36], ["N", 0.3333, 0.5, 0.36], ["N", 0.5, 0.8333, 0.36], ["N", 0.5, 0.3333, 0.36], ["N", 0.6667, 0.6667, 0.36], ["N", 0.8333, 1.0, 0.36], ["N", 0.6667, 0.1667, 0.36], ["N", 0.8333, 0.5, 0.36], ["N", 0.0, 0.8333, 0.36], ["N", 1.0, 0.3333, 0.36], ["H", 0.3333, 1.0, 0.3384], ["H", 0.1667, 0.1667, 0.3384], ["H", 0.3333, 0.5, 0.3384], ["H", 0.5, 0.8333, 0.3384], ["H", 0.6667, 0.6667, 0.3384], ["H", 0.6667, 0.1667, 0.3384], ["H", 0.8333, 0.5, 0.3384], ["H", 0.0, 0.8333, 0.3384], ["H", 1.0, 0.3333, 0.3384], ["Ga", 0.9908, 0.4935, 0.0001], ["Ga", 0.1601, 0.8301, 0.0021], ["Ga", 0.9968, 0.9995, 0.0016], ["Ga", 0.1589, 0.3298, 0.0004], ["Ga", 0.3251, 0.6612, 0.0024], ["Ga", 0.3288, 0.1643, 0.9995], ["Ga", 0.49, 0.4978, 0.9999], ["Ga", 0.6645, 0.8313, 0.9996], ["Ga", 0.4886, 0.9917, 0.9988], ["Ga", 0.6621, 0.3342, 0.9946], ["Ga", 0.8325, 0.6654, 0.9999], ["Ga", 0.8276, 0.1598, 0.0004], ["N", 0.1573, 0.6601, 0.0145], ["N", 0.3276, 0.9977, 0.014], ["N", 0.1636, 0.1668, 0.0137], ["N", 0.3249, 0.4953, 0.0146], ["N", 0.4964, 0.8284, 0.0134], ["N", 0.4988, 0.3337, 0.0123], ["N", 0.6623, 0.6626, 0.0123], ["N", 0.8282, 0.9962, 0.0147], ["N", 0.6588, 0.1639, 0.0104], ["N", 0.8255, 0.4947, 0.0127], ["N", 0.9955, 0.8326, 0.0146], ["N", 0.9926, 0.3284, 0.0141], ["Ga", 0.1649, 0.6653, 0.0553], ["Ga", 0.333, 0.0003, 0.0548], ["Ga", 0.1669, 0.1671, 0.0548], ["Ga", 0.3323, 0.499, 0.0553], ["Ga", 0.5003, 0.8333, 0.0547], ["Ga", 0.5009, 0.3335, 0.0537], ["Ga", 0.6662, 0.6662, 0.0542], ["Ga", 0.8327, 0.9996, 0.0552], ["Ga", 0.6652, 0.1672, 0.0533], ["Ga", 0.8315, 0.4985, 0.0541], ["Ga", 0.9993, 0.8332, 0.0553], ["Ga", 0.9994, 0.3329, 0.055], ["N", 0.0, 0.5, 0.0684], ["N", 0.1667, 0.8333, 0.0684], ["N", 0.0, 0.0, 0.0684], ["N", 0.1667, 0.3333, 0.0684], ["N", 0.3333, 0.6667, 0.0684], ["N", 0.3333, 0.1667, 0.0684], ["N", 0.5, 0.5, 0.0684], ["N", 0.6667, 0.8333, 0.0684], ["N", 0.5, 0.0, 0.0684], ["N", 0.6667, 0.3333, 0.0684], ["N", 0.8333, 0.6667, 0.0684], ["N", 0.8333, 0.1667, 0.0684], ["Ga", 0.0, 0.5, 0.1098], ["Ga", 0.1667, 0.8333, 0.1098], ["Ga", 0.0, 0.0, 0.1098], ["Ga", 0.1667, 0.3333, 0.1098], ["Ga", 0.3333, 0.6667, 0.1098], ["Ga", 0.3333, 0.1667, 0.1098], ["Ga", 0.5, 0.5, 0.1098], ["Ga", 0.6667, 0.8333, 0.1098], ["Ga", 0.5, 0.0, 0.1098], ["Ga", 0.6667, 0.3333, 0.1098], ["Ga", 0.8333, 0.6667, 0.1098], ["Ga", 0.8333, 0.1667, 0.1098], ["N", 0.1667, 0.6667, 0.1233], ["N", 0.3333, 1.0, 0.1233], ["N", 0.1667, 0.1667, 0.1233], ["N", 0.3333, 0.5, 0.1233], ["N", 0.5, 0.8333, 0.1233], ["N", 0.5, 0.3333, 0.1233], ["N", 0.6667, 0.6667, 0.1233], ["N", 0.8333, 1.0, 0.1233], ["N", 0.6667, 0.1667, 0.1233], ["N", 0.8333, 0.5, 0.1233], ["N", 0.0, 0.8333, 0.1233], ["N", 1.0, 0.3333, 0.1233], ["Ga", 0.1667, 0.6667, 0.1647], ["Ga", 0.3333, 1.0, 0.1647], ["Ga", 0.1667, 0.1667, 0.1647], ["Ga", 0.3333, 0.5, 0.1647], ["Ga", 0.5, 0.8333, 0.1647], ["Ga", 0.5, 0.3333, 0.1647], ["Ga", 0.6667, 0.6667, 0.1647], ["Ga", 0.8333, 1.0, 0.1647], ["Ga", 0.6667, 0.1667, 0.1647], ["Ga", 0.8333, 0.5, 0.1647], ["Ga", 0.0, 0.8333, 0.1647], ["Ga", 1.0, 0.3333, 0.1647], ["N", 0.0, 0.5, 0.1783], ["N", 0.1667, 0.8333, 0.1783], ["N", 0.0, 0.0, 0.1783], ["N", 0.1667, 0.3333, 0.1783], ["N", 0.3333, 0.6667, 0.1783], ["N", 0.3333, 0.1667, 0.1783], ["N", 0.5, 0.5, 0.1783], ["N", 0.6667, 0.8333, 0.1783], ["N", 0.5, 0.0, 0.1783], ["N", 0.6667, 0.3333, 0.1783], ["N", 0.8333, 0.6667, 0.1783], ["N", 0.8333, 0.1667, 0.1783], ["Ga", 0.0, 0.5, 0.2196], ["Ga", 0.1667, 0.8333, 0.2196], ["Ga", 0.0, 0.0, 0.2196], ["Ga", 0.1667, 0.3333, 0.2196], ["Ga", 0.3333, 0.6667, 0.2196], ["Ga", 0.3333, 0.1667, 0.2196], ["Ga", 0.5, 0.5, 0.2196], ["Ga", 0.6667, 0.8333, 0.2196], ["Ga", 0.5, 0.0, 0.2196], ["Ga", 0.6667, 0.3333, 0.2196], ["Ga", 0.8333, 0.6667, 0.2196], ["Ga", 0.8333, 0.1667, 0.2196], ["N", 0.1667, 0.6667, 0.2332], ["N", 0.3333, 1.0, 0.2332], ["N", 0.1667, 0.1667, 0.2332], ["N", 0.3333, 0.5, 0.2332], ["N", 0.5, 0.8333, 0.2332], ["N", 0.5, 0.3333, 0.2332], ["N", 0.6667, 0.6667, 0.2332], ["N", 0.8333, 1.0, 0.2332], ["N", 0.6667, 0.1667, 0.2332], ["N", 0.8333, 0.5, 0.2332], ["N", 0.0, 0.8333, 0.2332], ["N", 1.0, 0.3333, 0.2332], ["H", 0.3333, 1.0, 0.2547], ["H", 0.1667, 0.1667, 0.2547], ["H", 0.3333, 0.5, 0.2547], ["H", 0.5, 0.8333, 0.2547], ["H", 0.6667, 0.6667, 0.2547], ["H", 0.6667, 0.1667, 0.2547], ["H", 0.8333, 0.5, 0.2547], ["H", 0.0, 0.8333, 0.2547], ["H", 1.0, 0.3333, 0.2547], ["Ta", 0.4218, 0.369, 0.7597], ["O", 0.1651, 0.9364, 0.9212], ["O", 0.9116, 0.733, 0.777], ["O", 0.6313, 0.0291, 0.8113], ["Ta", 0.3311, 0.6391, 0.7487], ["Ta", 0.913, 0.8283, 0.7455], ["O", 0.3209, 0.9836, 0.8586], ["O", 0.9481, 0.4373, 0.9619], ["O", 0.5859, 0.4421, 0.7342], ["O", 0.861, 0.1534, 0.6304], ["O", 0.8039, 0.2719, 0.9085], ["O", 0.3148, 0.2039, 0.7363], ["O", 0.1635, 0.3067, 0.6313], ["O", 0.0132, 0.3258, 0.6766], ["Sn", 0.9367, 0.7616, 0.8193], ["O", 0.3845, 0.9031, 0.9064], ["O", 0.4346, 0.5494, 0.749], ["O", 0.6537, 0.8265, 0.6327], ["O", 0.1762, 0.857, 0.6302], ["Ta", 0.9964, 0.7504, 0.932], ["O", 0.1155, 0.4295, 0.9143], ["O", 0.26, 0.3384, 0.7803], ["O", 0.5438, 0.8656, 0.6771], ["O", 0.1774, 0.1983, 0.6801], ["O", 0.7356, 0.6045, 0.8246], ["O", 0.0069, 0.3143, 0.7995], ["O", 0.5667, 0.0261, 0.6297], ["Ta", 0.661, 0.9137, 0.7796], ["O", 0.6565, 0.7959, 0.8092], ["Ta", 0.1572, 0.0604, 0.7164], ["Ta", 0.1888, 0.377, 0.8139], ["O", 0.8544, 0.0228, 0.6737], ["O", 0.1178, 0.9033, 0.7378], ["O", 0.6003, 0.4744, 0.9123], ["O", 0.3767, 0.7823, 0.8499], ["O", 0.2265, 0.6156, 0.7818], ["Ta", 0.6856, 0.0274, 0.6576], ["O", 0.6932, 0.8467, 0.9611], ["O", 0.994, 0.0365, 0.7294], ["O", 0.5165, 0.1843, 0.8287], ["O", 0.7225, 0.3506, 0.6321], ["O", 0.4384, 0.4811, 0.9618], ["O", 0.0207, 0.5496, 0.6858], ["Ta", 0.6564, 0.5304, 0.7002], ["Sn", 0.4588, 0.3283, 0.9398], ["O", 0.889, 0.839, 0.9175], ["O", 0.7644, 0.8587, 0.7566], ["Sn", 0.4953, 0.8189, 0.8874], ["O", 0.793, 0.1055, 0.7737], ["O", 0.6857, 0.9438, 0.9068], ["O", 0.4891, 0.8205, 0.7597], ["O", 0.3161, 0.511, 0.6735], ["O", 0.3239, 0.362, 0.9152], ["O", 0.9744, 0.836, 0.8591], ["Ta", 0.2933, 0.7832, 0.9405], ["O", 0.0913, 0.9253, 0.6839], ["Ta", 0.3489, 0.3471, 0.6556], ["Ta", 0.7915, 0.1143, 0.8832], ["Ta", 0.6261, 0.38, 0.8292], ["O", 0.5677, 0.7066, 0.8671], ["O", 0.1625, 0.4577, 0.7316], ["O", 0.3895, 0.5614, 0.8154], ["O", 0.1617, 0.507, 0.8373], ["O", 0.9883, 0.9996, 0.963], ["O", 0.8464, 0.1454, 0.9615], ["O", 0.0704, 0.6916, 0.8229], ["O", 0.9961, 0.4804, 0.6321], ["O", 0.1254, 0.6893, 0.9185], ["O", 0.4314, 0.9278, 0.9628], ["Ta", 0.9607, 0.3111, 0.9384], ["Ta", 0.4614, 0.9914, 0.8343], ["O", 0.8743, 0.6771, 0.9623], ["O", 0.3547, 0.217, 0.6318], ["Ta", 0.0457, 0.0301, 0.8525], ["Ta", 0.5625, 0.6266, 0.8332], ["O", 0.1902, 0.1006, 0.8791], ["O", 0.6463, 0.3493, 0.9546], ["Ta", 0.7189, 0.4094, 0.9063], ["O", 0.8759, 0.5762, 0.9096], ["O", 0.6029, 0.6497, 0.6828], ["Ta", 0.8136, 0.2227, 0.8077], ["O", 0.3816, 0.6729, 0.9162], ["O", 0.4714, 0.1993, 0.9076], ["O", 0.8844, 0.0355, 0.8621], ["O", 0.0239, 0.0118, 0.631], ["O", 0.3479, 0.8802, 0.8049], ["O", 0.7657, 0.4735, 0.6814], ["O", 0.153, 0.2306, 0.8361], ["Ta", 0.1656, 0.519, 0.6953], ["O", 0.4999, 0.4341, 0.8434], ["O", 0.7662, 0.3601, 0.8041], ["Ta", 0.0316, 0.8597, 0.6477], ["Ta", 0.3089, 0.0375, 0.8963], ["O", 0.9311, 0.1369, 0.9128], ["Ta", 0.0132, 0.1754, 0.6582], ["Ta", 0.4961, 0.6988, 0.6567], ["O", 0.8709, 0.7037, 0.6337], ["Ta", 0.8575, 0.3928, 0.6606], ["O", 0.7356, 0.1974, 0.6751], ["O", 0.5953, 0.0118, 0.8664], ["O", 0.0277, 0.9699, 0.8131], ["O", 0.8219, 0.696, 0.7178], ["O", 0.4753, 0.5127, 0.6326], ["O", 0.1363, 0.3409, 0.961], ["Ta", 0.2313, 0.6847, 0.8206], ["O", 0.3617, 0.6906, 0.6312], ["O", 0.4802, 0.374, 0.6823], ["O", 0.7044, 0.3899, 0.8656], ["O", 0.8271, 0.2212, 0.8474], ["Ta", 0.8446, 0.9578, 0.9378], ["O", 0.3031, 0.697, 0.7119], ["O", 0.3283, 0.166, 0.9615], ["Ta", 0.2856, 0.4818, 0.934], ["O", 0.2873, 0.6311, 0.9636], ["O", 0.1477, 0.7956, 0.9639], ["O", 0.5247, 0.3719, 0.7898]]}, "definitions": "The barrier for holes is the channel's valence edge less the insulator's, and that for electrons is the insulator's conduction edge less the channel's. By our own rule, the glass's valence edge passes over one filled level for every 20 anions, which in oxides usually puts it 0.2 to 0.7 eV under the highest, and with nitrogen can put it further. Its conduction edge passes over up to as many empty levels that are spread over fewer than ten atoms.", "run_times": ["r²SCAN and HSE06 on the channel's crystal (4 atoms): 11 s on 16 vCPUs (Intel Xeon).", "melt, quench and vibrations of the glass with PET-MAD, 6 runs (100 atoms): 911 to 2,819 s each on 4 vCPUs (AMD EPYC, Intel Xeon).", "r²SCAN relaxation of the glass in the DFT code, 6 runs (100 atoms): 251 to 577 s each on 16 vCPUs (Intel Xeon).", "levels of the glass in the DFT code, once with HSE06 and twice with dielectric-dependent PBE0, 6 runs (100 atoms): 369 to 763 s each on 16 vCPUs (Intel Xeon).", "melt and quench of the insulator on the channel with PET-MAD, 10 runs (284 atoms): 1,287 to 4,388 s each on 16 vCPUs (AMD EPYC).", "r²SCAN relaxation of the stack in the DFT code, 10 runs (374 atoms): 562 to 1,865 s each on 16 vCPUs (Intel Xeon)."]}